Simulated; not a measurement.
{"formula": "Co7Pt3", "space_group": "C2/m", "property": "electric field gradients and quadrupole couplings", "method": {"name": "r²SCAN", "program": "dft", "known_error": "These runs use the DFT code's usual PAW data, as the ground state did."}, "notes": ["The gradients are for atoms at rest. Vzz is the tensor's principal value of largest size. A coupling is the size of eQVzz/h, for the isotope's tabulated quadrupole moment Q (Stone, IAEA, INDC(NDS)-0833, 2021). A site's number counts its element's sites in the structure's order.", "Spin–orbit coupling is left out, which can move the gradients at and beside Pt. In our tests it moved some heavy elements' by next to nothing, and Bi's in Bi₂Se₃ by over half.", "The gradients are those of the magnetic state, whose order, uneven filling of the orbitals or slight distortion can give a site a gradient or an asymmetry that the structure's symmetry forbids. Where it makes a site's atoms differ, the largest is given. An NQR line leaves out the hyperfine field of that order, which would split it.", "The remaining notes are on the crystal's structure and ground state.", "r²SCAN puts the magnetic metals Cr, Fe and Co too low in energy beside many of their compounds, so one that has been made can seem unstable, most of all where that element is among its competing phases.", "r²SCAN can give a metal moments that are too large, or that the real one lacks, and can choose the wrong order."], "caution": "Some of these results are doubtful; see the notes after them.", "structure": {"cell": {"a": 13.283, "b": 3.695, "c": 5.198, "beta": 102.73}, "sites": [["Co", "2a", 0, 0, 0], ["Co", "4i", 0.2, 0, 0.5956], ["Co", "4i", 0.4005, 0, 0.6997], ["Co", "4i", 0.4052, 0, 0.1948], ["Pt", "2c", 0, 0, 0.5], ["Pt", "4i", 0.1969, 0, 0.1068]], "relaxed_in": "r²SCAN", "starting_structure": "a calculated one from the Alexandria database"}, "values": {"sites": {"Co1": {"Vzz_1e21_V_per_m2": 1.42, "asymmetry": 0.93, "isotope": "59Co", "quadrupole_coupling_size_MHz": 14.5, "highest_NQR_line_MHz": 2.81}, "Co2": {"Vzz_1e21_V_per_m2": 1.49, "asymmetry": 0.68, "isotope": "59Co", "quadrupole_coupling_size_MHz": 15.2, "highest_NQR_line_MHz": 3.09}, "Co3": {"Vzz_1e21_V_per_m2": 1.68, "asymmetry": 0.53, "isotope": "59Co", "quadrupole_coupling_size_MHz": 17.1, "highest_NQR_line_MHz": 3.56}, "Co4": {"Vzz_1e21_V_per_m2": -1.0, "asymmetry": 0.98, "isotope": "59Co", "quadrupole_coupling_size_MHz": 10.2, "highest_NQR_line_MHz": 1.96}, "Pt1": {"Vzz_1e21_V_per_m2": 3.94, "asymmetry": 0.12, "Vzz_axis": "at 53° to its shortest bond (to Co)"}, "Pt2": {"Vzz_1e21_V_per_m2": 4.95, "asymmetry": 0.39, "Vzz_axis": "at 47° to its shortest bond (to Co)"}}}, "ground_state": {"method": "r²SCAN", "program": "dft", "energy_above_hull_meV_per_atom": 41, "magnetic_order": "ferromagnetic"}, "notes_on_the_results": {"notes": ["By Löwdin's projections in the DFT code, Pt1's d orbitals hold 9.09 electrons, and dxy + dx²−y² − (dxz + dyz)/2 − dz² is 0.00, with z along the axis of Vzz; Pt2's d orbitals hold 9.07 electrons, and dxy + dx²−y² − (dxz + dyz)/2 − dz² is 0.00, with z along the axis of Vzz. These counts move charge from anions to cations, so they compare only between sites with like neighbours, and to about 0.03 electron. A positive imbalance makes Vzz more positive, but uneven p orbitals, which aren't counted, often outweigh it.", "The gradient at Pt1 and Pt2 is what is left of large parts that cancel.", "At Co1, Co2, Co3 and Co4, a coarser mesh of k-points may change the gradient by up to a quarter, or by 0.04 × 10²¹ V/m² where it is small.", "We haven't compared a gradient at Pt1 and Pt2 with measurement, so the known error doesn't cover it.", "Where the asymmetry is near 1, Vzz's sign and axis say little."]}, "run_times": {"this_property": ["r²SCAN single point with electric field gradients (10 atoms, 3,600 k-points, spin-polarised): 4.0 min on 16 vCPUs (Intel Xeon).", "r²SCAN single point with electric field gradients on a coarser k-mesh as a check (10 atoms, 1,600 k-points, spin-polarised): 6.4 min on 16 vCPUs (Intel Xeon).", "r²SCAN single point (10 atoms, 768 k-points, spin-polarised): 2.3 min on 16 vCPUs (AMD EPYC).", "Together these used 3.4 vCPU-hours."]}}